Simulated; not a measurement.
{"formula": "Cs3Zn2PaO6", "space_group": "P-3m1", "property": "band gap", "method": {"name": "HSE06, without phonons or spin–orbit coupling, but for the values that name the coupling", "program": "dft", "known_error": "In our three tests on gaps that end in an empty f level, HSE06 without spin–orbit coupling lay 0 to 1.1 eV above the measured optical gap."}, "notes": ["The change that spin–orbit coupling makes to the gap is from HSE06 made self-consistent with it.", "The remaining notes are on the crystal's structure and ground state.", "Few compounds of Pa have been made, so a missing competing phase is likelier than usual."], "structure": {"cell": {"a": 6.248, "c": 7.68}, "sites": [["Cs", "1a", 0, 0, 0], ["Cs", "2d", "1/3", "2/3", 0.2514], ["Zn", "2d", "1/3", "2/3", 0.6777], ["Pa", "1b", 0, 0, 0.5], ["O", "6i", 0.161, 0.839, 0.6728]], "relaxed_in": "r²SCAN", "starting_structure": "a calculated one from the Alexandria database"}, "values": {"band_gap_eV": 3.61, "gap_type": "indirect", "valence_top_at": "K", "conduction_bottom_at": "Γ", "least_direct_gap_eV": 3.92, "least_direct_gap_at": "A", "band_gap_with_spin_orbit_eV": 3.53, "least_direct_gap_with_spin_orbit_eV": 3.93}, "ground_state": {"method": "r²SCAN", "program": "dft", "energy_above_hull_meV_per_atom": 4, "band_gap_eV": 2.64, "band_gap_with_spin_orbit_eV": 2.58, "magnetic_order": "none"}, "run_times": {"this_property": ["HSE06 single point with band energies (12 atoms, 36 k-points, bands at 3 k-points): 84 s on 16 vCPUs (Intel Xeon).", "HSE06 single point (12 atoms, 18 k-points): 14 s on 16 vCPUs (Intel Xeon).", "HSE06+SOC single point (12 atoms, 18 k-points): 1.7 min on 16 vCPUs (Intel Xeon).", "Together these used 54 vCPU-minutes."]}}